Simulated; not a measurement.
{"material": "Pd(111) on MoO₂(−101) (tugarinovite structure)", "family": "metal films on metallic oxides", "design": {"metal": "Pd(111)", "substrate": "MoO2(-101)"}, "interface": "Pd(111) on MoO₂(−101) (tugarinovite structure)", "metal_structure": "fcc", "model": "A clean film on a clean face, at 0 K. It is strained to a common cell with at least six of its atoms to a layer, and never to a smaller one or a multiple of that, even where the two lattices match, so it usually meets the face at many different sites. The work of adhesion is the work to part them, or twice the metal's surface energy if that is less. The contact angle follows from it by the Young–Dupré equation.", "method": "r²SCAN+rVV10 with PAW at 450 eV, in the DFT code. The learned potential PET-MAD searched for the face's reconstruction and the film's placing, and DFT relaxed the lowest that it found, with the ceramic's lower half held and the film's outer layers rigid. There is no dipole correction. Each material's crystal and surface energy, and an insulator's band edges, were calculated once beforehand, and aren't among this design's timed runs.", "check_against_measurements": {"summary": "No measurement of wetting was found for these crystals, so the values are unchecked. On insulating oxides and halides, the same method's changes were 0.73 J/m² off, against 0.84 for predicting none.", "properties": {}}, "known_limit": "There is no Hubbard U, and no spin unless the metal is a magnet, so the oxide's metal ions at the cut face may be poorly described.", "work_of_adhesion_J_per_m2": 1.35, "work_to_part_J_per_m2": 1.35, "work_to_part_before_sides_relax_J_per_m2": 2.37, "work_to_part_by_PET_MAD_J_per_m2": 0.54, "contact_angle_degrees": 107, "metal_surface_energy_J_per_m2": 1.89, "ceramic_surface_energy_mean_of_both_faces_J_per_m2": 2.04, "first_layer_above_highest_ceramic_atom_angstrom": 1.78, "first_layer_to_nearest_ceramic_atom": {"Pd–O": {"least_angstrom": 2.0, "mean_angstrom": 2.45}, "Pd–Mo": {"least_angstrom": 2.54, "mean_angstrom": 3.04}}, "in_the_top_angstrom_of_a_cell_of_the_bare_face": "2 O", "area_angstrom2": 81.1, "film_principal_strains": [0.0188, -0.0659], "angle_as_laid_between_film_shortest_in_plane_bond_and_face_shortest_repeat_degrees": 9.3, "k_mesh": [4, 3, 1], "crystals": ["MoO₂ is indexed in P21/c, with a = 5.522 Å, b = 4.864 Å, c = 5.625 Å, β = 120.2°, as DFT relaxed it. It started from the Materials Project's entry mp-559140, which PET-MAD relaxed first."], "structure_relaxed_by_PET_MAD": {"cell_angstrom": [[-5.561, 4.864, 0.0], [-5.561, -9.727, 0.0], [0.0, 0.0, 29.165]], "elements": ["O", "O", "O", "O", "O", "O", "Mo", "Mo", "Mo", "Mo", "Mo", "Mo", "O", "O", "O", "O", "O", "O", "O", "O", "O", "O", "O", "O", "Mo", "Mo", "Mo", "Mo", "Mo", "Mo", "O", "O", "O", "O", "O", "O", "O", "O", "O", "O", "O", "O", "Mo", "Mo", "Mo", "Mo", "Mo", "Mo", "O", "O", "O", "O", "O", "O", "O", "O", "O", "O", "O", "O", "Mo", "Mo", "Mo", "Mo", "Mo", "Mo", "O", "O", "O", "O", "O", "O", "Pd", "Pd", "Pd", "Pd", "Pd", "Pd", "Pd", "Pd", "Pd", "Pd", "Pd", "Pd", "Pd", "Pd", "Pd", "Pd", "Pd", "Pd", "Pd", "Pd", "Pd", "Pd", "Pd", "Pd", "Pd", "Pd", "Pd", "Pd", "Pd", "Pd", "Pd", "Pd", "Pd", "Pd", "Pd", "Pd", "Pd", "Pd", "Pd", "Pd", "Pd", "Pd", "Pd", "Pd", "Pd", "Pd", "Pd", "Pd", "Pd", "Pd", "Pd", "Pd"], "positions_angstrom": [[-7.016, 0.187, 5.5], [-7.016, -4.677, 5.5], [-1.455, 0.187, 5.5], [-4.354, -5.668, 5.898], [-9.915, -5.668, 5.898], [-4.354, -0.804, 5.898], [-8.405, -4.885, 6.731], [-2.845, -0.021, 6.731], [-2.845, -4.885, 6.731], [-5.792, -0.09, 6.943], [-5.792, -4.954, 6.943], [-0.232, -0.09, 6.943], [-9.891, -3.832, 7.688], [-4.331, 1.032, 7.688], [-4.331, -3.832, 7.688], [-7.152, -3.801, 7.896], [-1.591, 1.063, 7.896], [-7.152, 1.063, 7.896], [-8.482, -1.346, 8.111], [-8.482, -6.21, 8.111], [-2.921, -1.346, 8.111], [-5.812, -1.479, 8.22], [-5.812, -6.343, 8.22], [-5.812, 3.385, 8.22], [-4.225, -7.294, 9.199], [-4.225, 2.433, 9.199], [-4.225, -2.431, 9.199], [-7.316, -2.411, 9.308], [-7.316, -7.274, 9.308], [-1.755, -2.411, 9.308], [-5.739, -3.384, 10.226], [-5.739, -8.248, 10.226], [-5.739, 1.479, 10.226], [-8.6, -3.485, 10.389], [-3.039, 1.378, 10.389], [-3.039, -3.485, 10.389], [-4.377, -5.917, 10.517], [-4.377, 3.81, 10.517], [-4.377, -1.054, 10.517], [-7.231, -0.965, 10.71], [-7.231, -5.844, 10.721], [-1.669, -0.976, 10.727], [-5.665, -4.821, 11.606], [-0.094, 0.046, 11.609], [-5.664, 0.058, 11.605], [-3.188, -4.879, 11.747], [-8.742, -4.899, 11.758], [-3.188, -0.023, 11.758], [-7.16, -3.804, 12.564], [-1.593, 1.065, 12.578], [-7.174, 1.087, 12.56], [-10.01, -3.667, 12.672], [-4.468, 1.138, 12.76], [-4.468, -3.681, 12.694], [-5.835, -1.278, 13.047], [-5.828, -6.157, 13.081], [-5.819, 3.586, 13.101], [-8.641, -1.328, 13.263], [-8.646, -6.232, 13.292], [-3.108, -1.336, 13.277], [-7.102, -2.506, 14.0], [-7.077, -7.422, 14.046], [-1.554, -2.514, 14.031], [-4.614, -7.296, 14.167], [-4.638, 2.427, 14.207], [-4.653, -2.433, 14.163], [-8.582, -3.392, 14.912], [-3.006, 1.426, 14.942], [-3.092, -3.419, 14.931], [-5.885, -3.789, 14.875], [-5.774, -8.718, 14.846], [-5.978, 1.096, 14.939], [-7.237, 3.826, 16.668], [-10.251, 7.676, 16.75], [-7.722, 6.523, 16.877], [-9.364, 2.375, 16.779], [-6.716, 1.206, 16.903], [-9.781, 4.949, 16.854], [-8.916, -0.262, 16.692], [-11.936, 3.462, 16.531], [-11.122, -1.687, 16.609], [-8.56, -2.849, 16.897], [-11.522, 0.872, 16.888], [-10.756, -4.326, 16.811], [-13.68, -0.605, 16.744], [-8.271, 4.992, 19.136], [-5.728, 3.899, 19.096], [-8.719, 7.656, 19.135], [-10.417, 3.488, 19.048], [-7.833, 2.377, 19.102], [-10.822, 6.131, 19.174], [-9.971, 0.888, 19.129], [-7.41, -0.25, 19.08], [-12.135, -0.59, 19.09], [-9.58, -1.704, 19.066], [-12.562, 2.026, 19.131], [-11.729, -3.187, 19.108], [-9.164, -4.332, 19.121], [-9.308, 6.168, 21.419], [-6.742, 5.045, 21.419], [-4.175, 3.923, 21.419], [-11.447, 4.671, 21.419], [-8.881, 3.549, 21.419], [-6.314, 2.426, 21.419], [-11.019, 2.052, 21.419], [-8.453, 0.93, 21.419], [-13.158, 0.556, 21.419], [-10.592, -0.567, 21.419], [-8.025, -1.689, 21.419], [-12.73, -2.063, 21.419], [-10.164, -3.186, 21.419], [-7.312, 3.674, 23.665], [-10.306, 7.415, 23.665], [-7.74, 6.292, 23.665], [-9.451, 2.177, 23.665], [-6.884, 1.055, 23.665], [-9.879, 4.796, 23.665], [-9.023, -0.442, 23.665], [-12.017, 3.299, 23.665], [-11.162, -1.938, 23.665], [-8.595, -3.061, 23.665], [-11.59, 0.68, 23.665], [-10.734, -4.557, 23.665], [-13.728, -0.816, 23.665]]}, "structure_relaxed_by_DFT": {"cell_angstrom": [[-5.561, 4.864, 0.0], [-5.561, -9.727, 0.0], [0.0, 0.0, 29.165]], "elements": ["O", "O", "O", "O", "O", "O", "Mo", "Mo", "Mo", "Mo", "Mo", "Mo", "O", "O", "O", "O", "O", "O", "O", "O", "O", "O", "O", "O", "Mo", "Mo", "Mo", "Mo", "Mo", "Mo", "O", "O", "O", "O", "O", "O", "O", "O", "O", "O", "O", "O", "Mo", "Mo", "Mo", "Mo", "Mo", "Mo", "O", "O", "O", "O", "O", "O", "O", "O", "O", "O", "O", "O", "Mo", "Mo", "Mo", "Mo", "Mo", "Mo", "O", "O", "O", "O", "O", "O", "Pd", "Pd", "Pd", "Pd", "Pd", "Pd", "Pd", "Pd", "Pd", "Pd", "Pd", "Pd", "Pd", "Pd", "Pd", "Pd", "Pd", "Pd", "Pd", "Pd", "Pd", "Pd", "Pd", "Pd", "Pd", "Pd", "Pd", "Pd", "Pd", "Pd", "Pd", "Pd", "Pd", "Pd", "Pd", "Pd", "Pd", "Pd", "Pd", "Pd", "Pd", "Pd", "Pd", "Pd", "Pd", "Pd", "Pd", "Pd", "Pd", "Pd", "Pd", "Pd"], "positions_angstrom": [[-7.016, 0.187, 5.5], [-7.016, -4.677, 5.5], [-1.455, 0.187, 5.5], [-4.354, -5.668, 5.898], [-9.915, -5.668, 5.898], [-4.354, -0.804, 5.898], [-8.405, -4.885, 6.731], [-2.845, -0.021, 6.731], [-2.845, -4.885, 6.731], [-5.792, -0.09, 6.943], [-5.792, -4.954, 6.943], [-0.232, -0.09, 6.943], [-9.891, -3.832, 7.688], [-4.331, 1.032, 7.688], [-4.331, -3.832, 7.688], [-7.152, -3.801, 7.896], [-1.591, 1.063, 7.896], [-7.152, 1.063, 7.896], [-8.482, -1.346, 8.111], [-8.482, -6.21, 8.111], [-2.921, -1.346, 8.111], [-5.812, -1.479, 8.22], [-5.812, -6.343, 8.22], [-5.812, 3.385, 8.22], [-4.225, -7.294, 9.199], [-4.225, 2.433, 9.199], [-4.225, -2.431, 9.199], [-7.316, -2.411, 9.308], [-7.316, -7.274, 9.308], [-1.755, -2.411, 9.308], [-5.739, -3.384, 10.226], [-5.739, -8.248, 10.226], [-5.739, 1.479, 10.226], [-8.6, -3.485, 10.389], [-3.039, 1.378, 10.389], [-3.039, -3.485, 10.389], [-4.377, -5.917, 10.517], [-4.377, 3.81, 10.517], [-4.377, -1.054, 10.517], [-7.233, -0.972, 10.706], [-7.228, -5.847, 10.714], [-1.672, -0.978, 10.711], [-5.664, -4.829, 11.606], [-0.091, 0.042, 11.609], [-5.67, 0.053, 11.607], [-3.185, -4.87, 11.742], [-8.747, -4.882, 11.748], [-3.194, -0.019, 11.743], [-7.17, -3.817, 12.543], [-1.611, 1.053, 12.548], [-7.194, 1.065, 12.559], [-10.004, -3.659, 12.656], [-4.46, 1.158, 12.723], [-4.462, -3.668, 12.675], [-5.847, -1.269, 13.042], [-5.83, -6.149, 13.078], [-5.837, 3.588, 13.06], [-8.669, -1.354, 13.227], [-8.665, -6.248, 13.234], [-3.124, -1.352, 13.222], [-7.117, -2.513, 13.973], [-7.094, -7.432, 13.999], [-1.557, -2.489, 14.028], [-4.639, -7.26, 14.213], [-4.669, 2.461, 14.19], [-4.678, -2.419, 14.152], [-8.604, -3.467, 14.821], [-3.016, 1.408, 14.872], [-3.114, -3.443, 14.892], [-5.892, -3.841, 14.802], [-5.774, -8.762, 14.77], [-5.951, 1.066, 14.876], [-7.229, 3.764, 16.431], [-10.238, 7.645, 16.706], [-7.722, 6.47, 16.777], [-9.34, 2.325, 16.684], [-6.703, 1.163, 16.811], [-9.786, 4.907, 16.74], [-8.906, -0.312, 16.586], [-11.933, 3.409, 16.472], [-11.122, -1.722, 16.587], [-8.56, -2.91, 16.774], [-11.516, 0.845, 16.793], [-10.773, -4.355, 16.71], [-13.661, -0.642, 16.669], [-8.254, 4.955, 19.003], [-5.731, 3.871, 18.98], [-8.704, 7.621, 19.04], [-10.401, 3.455, 18.944], [-7.821, 2.347, 18.992], [-10.804, 6.091, 19.064], [-9.96, 0.856, 19.025], [-7.399, -0.278, 18.984], [-12.133, -0.615, 19.005], [-9.563, -1.729, 18.959], [-12.562, 2.001, 19.023], [-11.715, -3.215, 19.01], [-9.163, -4.365, 19.006], [-9.304, 6.126, 21.3], [-6.737, 5.004, 21.3], [-4.171, 3.882, 21.3], [-11.442, 4.63, 21.3], [-8.876, 3.508, 21.3], [-6.31, 2.385, 21.3], [-11.015, 2.011, 21.3], [-8.448, 0.889, 21.3], [-13.153, 0.514, 21.3], [-10.587, -0.608, 21.3], [-8.02, -1.73, 21.3], [-12.726, -2.104, 21.3], [-10.159, -3.227, 21.3], [-7.308, 3.632, 23.547], [-10.302, 7.374, 23.547], [-7.735, 6.251, 23.547], [-9.446, 2.136, 23.547], [-6.88, 1.013, 23.547], [-9.874, 4.755, 23.547], [-9.018, -0.483, 23.547], [-12.013, 3.258, 23.547], [-11.157, -1.98, 23.547], [-8.591, -3.102, 23.547], [-11.585, 0.639, 23.547], [-10.729, -4.599, 23.547], [-13.724, -0.857, 23.547]]}, "run_times": ["search of a film's placings with PET-MAD (124 atoms): 191 s on 16 vCPUs (AMD EPYC).", "r²SCAN+rVV10 relaxation of a slab, 5 runs (52 to 124 atoms): 52 to 819 s each on 16 vCPUs (AMD EPYC, Intel Xeon)."]}